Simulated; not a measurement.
{"formula": "HfTaMn", "space_group": "I4mm", "property": "relaxed structure and formation energy", "method": {"name": "r²SCAN", "program": "our DFT code", "known_error": "On alloys and other crystals with few anions or none in our tests, it missed measured formation enthalpies by 0.05 eV per atom and volumes by 1.5% on average. Its competing phases and elements may have used any of our builds. Put on one zero, their energies agreed within 0.13 meV per atom in nine of ten, but about one magnetic run in fifty ended in another state."}, "notes": ["A learned potential took the relaxation's first steps, and DFT finished it. No distortion of lower symmetry was looked for, except any that an order of spins or orbitals brings, so the crystal may be unstable against one.", "The values with spin–orbit coupling rest on a further run, with no atom moved. All the others leave it out. In our tests on six compounds, our DFT code and VASP differed by 0.01 eV per atom on average in the coupling's effect on the formation energy.", "The hull is built from a list of measured and predicted phases of these elements, in the same method. Most of those were relaxed by a learned potential and then loosely by DFT, which in a few left the potential's cell as it was.", "In our tests the cohesive energies of 22 transition metals missed by 0.4 eV per atom on average, and a compound carries its elements' errors in proportion.", "The states at the Fermi level are averaged over about 0.1 eV.", "The formation energy is relative to hcp Hf, bcc Ta and antiferromagnetic δ-Mn (lower in r²SCAN than its usual form)."], "values": {"formation_energy_eV_per_atom": 0.013, "energy_above_hull_meV_per_atom": 112, "cohesive_energy_eV_per_atom": 5.84, "band_gap_eV": 0.0, "states_at_fermi_level_per_eV_per_atom": 0.84, "unenhanced_sommerfeld_coefficient_mJ_per_K2_per_mol_of_atoms": 1.98, "density_g_per_cm3": 13.93, "volume_Å3_per_atom": 16.47, "magnetic_order": "none", "formation_energy_with_spin_orbit_eV_per_atom": 0.002, "band_gap_with_spin_orbit_eV": 0.0, "states_at_fermi_level_with_spin_orbit_per_eV_per_atom": 0.86, "dimensions_of_bonding": 3, "is_polar": true, "nearest_neighbours_Å": {"Ta–Mn": 2.62, "Hf–Mn": 2.76}, "neighbours": {"Hf": "5 Mn (4 at 2.76 and 1 at 3.39 Å), 5 Ta (4 at 2.98 and 1 at 3.04 Å) and 4 Hf at 3.13 Å", "Ta": "4 Mn at 2.62 Å, 5 Hf (4 at 2.98 and 1 at 3.04 Å) and 4 Ta at 3.13 Å", "Mn": "4 Ta at 2.62 Å, 5 Hf (4 at 2.76 and 1 at 3.39 Å) and 4 Mn at 3.13 Å"}, "lowest_mixture_of_other_formulas": [{"formula": "HfMn2", "space_group": "P6_3/mmc", "share_of_atoms": 0.5, "formation_energy_eV_per_atom": -0.192, "structure_is_from": "the Materials Project"}, {"formula": "Ta", "space_group": "P-42_1m", "share_of_atoms": 0.333, "formation_energy_eV_per_atom": -0.01, "lies_below_the_elements_reference": true, "structure_is_from": "the Materials Project"}, {"formula": "Hf", "share_of_atoms": 0.167}], "energy_above_that_mixture_meV_per_atom": 112}, "structure": {"cell": {"a": 3.13, "c": 10.086}, "sites": [["Hf", "2a", 0, 0, 0], ["Ta", "2a", 0, 0, 0.3017], ["Mn", "2a", 0, 0, 0.6635]], "relaxed_in": "r²SCAN", "before_relaxation": {"source": "a calculated one from the Alexandria database", "space_group": "I4mm", "cell": {"a": 3.142, "c": 10.128}, "sites": [["Hf", "2a", 0, 0, 0], ["Ta", "2a", 0, 0, 0.3032], ["Mn", "2a", 0, 0, 0.6648]]}}, "notes_on_the_results": {"notes": ["Another structure of this formula, one from Alexandria in space group Imma, lies 74 meV per atom below the crystal. That structure has a formation energy of −0.061 eV per atom and 17.3 Å³ per atom, and is listed with 6 atoms in its primitive cell. On its own mesh of k-points, that structure's gap is zero in r²SCAN.", "This is the lowest state found from ten collinear starts. With the two compared states relaxed and with the full k-points, this state lies 144 meV per Mn below parallel spins."]}, "run_times": {"relaxation_and_ground_state": ["The learned potential PET-OMat, first guess at the structure, which DFT may not use (3 atoms): 7 s on 4 vCPUs (AMD EPYC).", "Our DFT code, r²SCAN single point, 13 runs: from 6 s (3 atoms, 800 k-points, light settings) to 79 s (6 atoms, 400 k-points, spin-polarised, light settings) on 4 vCPUs (Intel Xeon), summing to 5.3 min.", "Our DFT code, r²SCAN single point (12 atoms, 256 k-points, spin-polarised, light settings): 17 s on 16 vCPUs (AMD EPYC).", "Our DFT code, r²SCAN relaxation, 2 runs (3 atoms, 800 k-points): 17 s (5 steps) and 27 s (spin-polarised, 8 steps) on 4 vCPUs (Intel Xeon).", "Our DFT code, r²SCAN relaxation, 2 runs (3 atoms, 3,969 k-points): 18 s (5 steps) and 40 s (spin-polarised, 7 steps) on 16 vCPUs (Intel Xeon).", "Our DFT code, r²SCAN single point (3 atoms, 576 k-points, spin-polarised, light settings): 17 s on 4 vCPUs (Intel Xeon).", "Our DFT code, r²SCAN single point with band energies (3 atoms, 972 k-points, bands at 349 k-points): 21 s on 4 vCPUs (Intel Xeon).", "Our DFT code, r²SCAN single point with density of states (3 atoms, 3,087 k-points): 25 s on 4 vCPUs (Intel Xeon).", "Our DFT code, r²SCAN+SOC single point with density of states (3 atoms, 3,087 k-points): 26 s on 16 vCPUs (Intel Xeon).", "Together these used 56 vCPU-minutes."]}}